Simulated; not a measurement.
{"formula": "HfO2", "space_group": "P2_1/c", "property": "point defect", "of": {"defect": "Au on Hf's site"}, "method": {"name": "HSE06 supercell at one k-point, with the atoms relaxed from where r²SCAN left them after a search in PBEsol, and corrected for its size, with r²SCAN's changes of energy in a larger supercell of 144 atoms", "program": "VASP 6.6.1, with our DFT code for the band gap and the permittivities, and pydefect 0.10.1 for the correction", "known_error": "Twelve levels of V to Ni in five semiconductors, none an oxide or halide, lay 0.2 eV too near the valence band on average and up to 0.75; those tests had no larger supercell, no relaxation in the hybrid and no 4d or 5d guest. This method failed a later check on impurities of many sorts, though it would have passed without the cases in Ge. It missed 11 of 52 measured levels, and we allowed at most a fifth. With each missed one put at a band edge, it was off by 17% of the gap on average, and a guess of mid-gap by 24%. That leaves out 54 more, which it hadn't settled or hadn't been run for. Of the 33 in hosts other than Ge it missed 2, and was off by 9%, against that guess's 24%."}, "notes": ["Charges from +1 to −3 were calculated, in a supercell of 72 atoms whose images lie 9.5 Å apart. There, at one mean-value k-point, away from Γ, VASP relaxed 50 defect structures with PBEsol, and then, with r²SCAN, the best at each charge that the defect held. A relaxation stops, often at its first step in the second functional, once it is predicted to gain under 4 meV more in the first or 8 meV in the second, and that gain is counted. One that runs out of steps may have up to 50 meV left. The size correction (after Kumagai and Oba) uses a static permittivity of 15 to 20 by axis.", "Where Au has a partly filled d or f shell, its levels are less sure, since its starting structures and spins come from semilocal functionals, and a hybrid too can misplace such a shell.", "Each charge's spin was chosen at a k-point that splits degenerate levels, and in PBEsol unless another came close there, so a higher one may be the true one. Only the nearest neighbours are listed, so longer bonds may be left out.", "Spin–orbit coupling is left out, though it is strong in the 5d shell of Au, so any level or spin that involves that shell is less sure.", "The remaining notes are on the crystal's structure and ground state.", "The gap in r²SCAN is typically 20 to 30% too narrow, by our tests."], "caution": "Some of these results are doubtful; see the notes after them.", "structure": {"cell": {"a": 5.115, "b": 5.181, "c": 5.296, "beta": 99.48}, "sites": [["Hf", "4e", 0.2238, 0.0419, 0.2918], ["O", "4e", 0.0519, 0.7424, 0.5216], ["O", "4e", 0.4302, 0.1667, 0.6556]], "relaxed_in": "r²SCAN", "starting_structure": "a measured one from the Crystallography Open Database"}, "values": {"host_band_gap_eV": 5.72, "stable_charges": [1, -1, -2, -3], "transition_levels": [{"charges": "+1/-1", "above_valence_band_eV": 1.29, "below_conduction_band_eV": 4.43}, {"charges": "-1/-2", "above_valence_band_eV": 3.25, "below_conduction_band_eV": 2.47}, {"charges": "-2/-3", "above_valence_band_eV": 3.78, "below_conduction_band_eV": 1.94}], "capture_of_a_carrier": {"charge_before": -2, "captures": "hole", "zero_phonon_line_eV": 3.25, "relaxation_energy_eV": 1.27, "mean_phonon_energy_meV": 64, "huang_rhys_factor": 20.0, "classical_barrier_to_nonradiative_capture_eV": 0.77, "emission_peak_if_radiative_eV": 1.97, "emission_width_at_300_K_eV": 0.73}}, "ground_state": {"method": "r²SCAN", "program": "our DFT code", "energy_above_hull_meV_per_atom": 0, "magnetic_order": "none"}, "notes_on_the_results": {"notes": ["VASP then relaxed the perfect cell and five of the defect's structures in HSE06, on the same lattice. The perfect cell's atoms moved by up to 0.01 Å, which gained 0.02 eV, and the defect's structures were given the same moves beforehand. The valence-band top is the perfect cell's highest level, moved by r²SCAN's step from its k-point to the true top. The gap of 5.72 eV is HSE06's by our DFT code on r²SCAN's structure, plus the 0.03 eV by which relaxing widened it at the cell's k-point. These values leave out spin–orbit coupling, which hardly changes the ground state's gap.", "With r²SCAN, VASP also relaxed the states that are stable or nearly so in a larger supercell, of 144 atoms whose images lie 12.4 Å apart, and corrected them likewise. That changed their energies by +0.04 eV at +1, +0.04 eV at 0, +0.03 eV at −1, −0.01 eV at −2 and −0.01 eV at −3. HSE06 wasn't run in that cell, and its energies at those charges are given the same changes.", "As the Fermi level rises through the gap, the defect's charge goes from +1 to −1, then −2, then −3. (+1/−1) lies 1.29 eV above the valence-band top and 4.43 eV below the conduction-band bottom. It takes more than one electron at once (negative U), and there the charge 0 lies 0.25 eV higher. (−1/−2) lies 3.25 eV above the valence-band top and 2.47 eV below the conduction-band bottom. (−2/−3) lies 3.78 eV above the valence-band top and 1.94 eV below the conduction-band bottom.", "Counting from the valence-band top, the study from r²SCAN's energies, in HSE06's gap of 5.69 eV on r²SCAN's structure, has (+1/−1) at 1.43 eV; (−1/−2) at 3.26 eV; (−2/−3) at 3.77 eV.", "At a charge of −1, it has 4 O at 1.94 to 2.01 Å, where Hf had 7 O at 2.04 to 2.25 Å (of which 3 O are now 2.90 to 3.03 Å away), and lies 0.8 Å off the site. At a charge of −2, with one unpaired electron and 56% of the atoms' spin on one Au, it has 4 O at 2.05 to 2.24 Å, where Hf had 7 O at 2.04 to 2.25 Å (of which 3 O are now 2.87 to 3.00 Å away), and lies 0.7 Å off the site. At a charge of −3, it has 3 O at 2.03 to 2.24 Å, where Hf had 7 O at 2.04 to 2.25 Å (of which 4 O are now 2.62 to 3.29 Å away), and lies 1.0 Å off the site. At a charge of +1, it has 6 O at 1.96 to 2.09 Å, where Hf had 7 O at 2.04 to 2.25 Å (of which 1 O is now 2.86 Å away), and lies 0.3 Å off the site.", "The defect's own relaxation in HSE06 gained 0.04 eV at +1, 0.02 eV at 0, 0.02 eV at −1, 0.01 eV at −2 and 0.01 eV at −3.", "At a charge of −2 the defect can capture a hole from the valence-band top, which frees 3.25 eV. The atoms then move, by 2.2 amu^½ Å in mass-weighted distance, and give 1.27 eV to phonons, so the emission peaks at 1.97 eV. Of that relaxation, 0.32 eV is the correction for the cell's size, mostly for the ions' polarisation beyond it. The motion and its forces are only those within the cell. By the forces that set off that motion, the phonons' mean energy is 64 meV, and so the Huang–Rhys factor is 20. That makes the band 0.67 eV wide at half its height in the cold, and 0.73 eV at 300 K. The two states' parabolas cross 0.77 eV up, which is the classical barrier to capture without light. Any error in HSE06's gap passes into these energies. Stiff modes rule the phonons' mean energy, so the Huang–Rhys factor is a lower bound. This isn't the light of a transition within Au's own d or f shells, which wasn't calculated. In our one test, HSE06 put the emission of C in GaN 0.6 eV too low.", "HSE06 often makes so wide a gap too narrow, by a few tenths of an eV or, in the widest, by over 2 eV, so levels may lie further from one edge or both than is given, and one just inside the true gap may be missed.", "The functionals r²SCAN, HSE06 and DD-RSH-CAM agree that this defect can turn positive (a donor level) or negative (an acceptor level), and that it is stable at a charge of +1, −1, −2 and −3. A level counts here however deep it is, and needn't dope the crystal. Of the levels that can be compared, (−1/−2) differs most: r²SCAN, HSE06 and DD-RSH-CAM put it 57%, 57% and 53% of the way up their gaps, and differ by 4% of the gap. These results aren't independent: each hybrid starts from r²SCAN's structures and spins and tries no other charge, and r²SCAN takes HSE06's band edges.", "Across a series of dopants on Hf's site in this crystal, r²SCAN and HSE06 agree on the trend of the levels that both give as values. Among 7 dopants, 18 pairs of those levels have the same charges and lie at least 5% of the gap apart in some functional, and both put 18 of these pairs in the same order. That leaves out any level that one of them doesn't settle, on which they may agree less. On whether a dopant can turn positive, negative, both or neither anywhere in the gap, they agree for 7 of the 7 whose stable charges both give. DD-RSH-CAM has too few of those levels to be compared."]}, "run_times": {"this_property": ["Our DFT code, r²SCAN single point (12 atoms, 72 k-points): 15 s on 4 vCPUs (Intel Xeon).", "Our DFT code, HSE06 single point with band energies (12 atoms, 40 k-points, bands at 5 k-points): 63 s on 16 vCPUs (Intel Xeon).", "Our DFT code, r²SCAN single point with band energies (12 atoms, 126 k-points, bands at 4 k-points): 15 s on 4 vCPUs (Intel Xeon).", "Our DFT code, r²SCAN DFPT Γ-point phonons, permittivity and Born charges with their ground state (12 atoms, 72 k-points, further k-points of its own for the field's response): 29 s on 16 vCPUs (Intel Xeon).", "pydefect, finite-size charge corrections, 60 runs: 2 to 4 s each on 4 vCPUs, summing to 2.1 min.", "Its runs, timed or not, include those on the perfect crystal, and the semilocal search for the defect's structures."]}}